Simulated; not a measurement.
{"formula": "Rb4Br3F", "space_group": "P2/c", "property": "orbital make-up of the electronic states", "method": {"name": "r²SCAN+rVV10, with Löwdin's projections of the states", "program": "our DFT code", "known_error": "In our tests on 61 crystals, our DFT code and VASP agreed within 0.05 eV on a centre and 1 point on a share nine times in ten, but another choice of orbitals often changes a share by 10 to 60% of itself, and typically moves a centre by 0.1 eV, or by 0.3 for an early metal's d and 0.7 for a metal's p."}, "notes": ["Our DFT code projects the states on free atoms' orbitals, made orthogonal by Löwdin's method, and our own script averages over energy, so counts and shares are approximate.", "A shell's centre is the mean energy of the middle 80% of its filled states, over all its element's atoms, and its marks are the means around their 10% and 90% points. Its count includes its share of the bonds, so a formally empty shell has one too.", "What a shell has below the lowest energy that is counted, as in the 2s bands of N, O and F, is left out, so its count can be short.", "Energies are from the valence-band top, and states are counted down to −12 eV, or −17 for Rb 4p. A shell may have gaps between its marks, so its centre is a mean and needn't be a level. Weight in a distant band can pull a mark far out, and the centre too.", "The shares of the highest filled and the lowest empty state are means over any states that are degenerate with them. Those within 0.3 eV can differ, since a flatter band nearby can outweigh that state.", "These states are calculated without spin–orbit coupling, which would split Br 4p and Rb 4p.", "The remaining notes are on the crystal's structure and ground state.", "The gap of a halide in r²SCAN+rVV10 is typically 25 to 35% too narrow, by our tests."], "caution": "Some of these results are doubtful; see the notes after them.", "structure": {"cell": {"a": 8.089, "b": 9.334, "c": 7.951, "beta": 109.77}, "sites": [["Rb", "4g", 0.2655, 0.1481, 0.023], ["Rb", "4g", 0.2911, 0.3937, 0.4912], ["Br", "2e", 0, 0.1259, 0.25], ["Br", "2e", 0, 0.6207, 0.25], ["Br", "2f", 0.5, 0.8734, 0.25], ["F", "2f", 0.5, 0.3899, 0.25]], "relaxed_in": "r²SCAN+rVV10", "starting_structure": "a calculated one from the Alexandria database"}, "values": {"filled_shells": {"Rb 4p": {"electrons_per_atom": 6.0, "centre_eV": -8.91, "lower_mark_eV": -9.1, "upper_mark_eV": -8.8}, "Br 4p": {"electrons_per_atom": 5.8, "centre_eV": -0.56, "lower_mark_eV": -1.0, "upper_mark_eV": -0.2}, "F 2p": {"electrons_per_atom": 5.8, "centre_eV": -1.33, "lower_mark_eV": -1.4, "upper_mark_eV": -1.2}}, "shares_within_0.3_eV_of_the_valence_band_top_percent": {"Br 4p": 98, "the rest": 2}, "shares_within_0.3_eV_of_the_conduction_band_bottom_percent": {"Br 4p": 2, "the rest": 98}, "shares_of_the_highest_filled_state_percent": {"Br 4p": 99, "the rest": 1}, "shares_of_the_lowest_empty_state_percent": {"the rest": 100}}, "ground_state": {"method": "r²SCAN+rVV10", "program": "our DFT code", "energy_above_hull_meV_per_atom": 60, "magnetic_order": "none"}, "notes_on_the_results": {"notes": ["The highest energy at which Rb 4p holds most of the states is −8.69 eV, and the next band begins 7.25 eV above that.", "The rest of the states lies in shells that aren't named, such as most elements' outer s, or in no orbital, as between the atoms. At the conduction-band bottom it is so large that the named shells are a poor description. Most metals' empty p shells aren't projected on, so their neighbours' counts and shares take in part of that weight."]}, "run_times": {"this_property": ["Our DFT code, r²SCAN+rVV10 single point with density of states (16 atoms, 48 k-points, 384-point k-mesh for the density of states): 1.7 min on 16 vCPUs (Intel Xeon)."]}}